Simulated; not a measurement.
{"formula": "SrGa4O7", "space_group": "C2/c", "property": "large polarons", "method": {"name": "r²SCAN, by Fröhlich's model and Feynman's solution of it, from the band masses, the Born charges and the vibrations at Γ", "program": "dft", "known_error": "In our tests on six simple semiconductors and halides, the electrons' coupling lay within 20% of the value that follows from measurements in five (listed by Devreese, arXiv:cond-mat/0004497) and was half of it in CuCl (whose measured phonon we took from memory), and holes, edges of d or f bands and compounds of Pb, Bi or Po weren't tested."}, "notes": ["Masses are in electron masses, at the polar phonons' energy from each band edge, and α is the Fröhlich coupling. The model leaves out short-range forces, which can trap a carrier whatever its α.", "The remaining notes are on the crystal's structure and ground state.", "The gap in r²SCAN is typically 20 to 30% too narrow, by our tests."], "values": {"electron_frohlich_coupling": 2.23, "electron_polaron_binding_meV": 117, "electron_polaron_mass_m_e": 0.58, "hole_frohlich_coupling": 8.32, "hole_polaron_binding_meV": null, "hole_polaron_mass_m_e": null, "mean_longitudinal_polar_phonon_meV": 51}, "structure": {"cell": {"a": 13.488, "b": 9.214, "c": 5.712, "beta": 105.81}, "sites": [["Sr", "4e", 0, 0.1869, 0.25], ["Ga", "8f", 0.1195, 0.4396, 0.7595], ["Ga", "8f", 0.1684, 0.0881, 0.7971], ["O", "4e", 0, 0.4651, 0.25], ["O", "8f", 0.1163, 0.0456, 0.053], ["O", "8f", 0.1205, 0.2576, 0.6466], ["O", "8f", 0.1887, 0.4375, 0.0946]], "relaxed_in": "r²SCAN", "starting_structure": "a measured one from the Crystallography Open Database"}, "ground_state": {"method": "r²SCAN", "program": "dft", "energy_above_hull_meV_per_atom": 4, "magnetic_order": "none"}, "notes_on_the_results": {"notes": ["ε∞ is 3.11 and ε₀ is 9.47, and 1/ε∞ − 1/ε₀, as a mean over directions, is 0.213. The longitudinal polar modes that screen most lie between 20 and 102 meV. One mean stands for them only roughly.", "Electrons, at Γ: the conductivity mass is 0.37, and α uses ⟨√m⟩² = 0.37. Summed over the polar modes, α is 2.23, and with a mean phonon of 51 meV the length √(ħ/2mω) is 14.2 Å. The polaron is bound by 117 meV, and its mass is 0.58.", "Holes, at Γ: the conductivity mass is 2.8, and α uses ⟨√m⟩² = 5.5. Summed over the polar modes, α is 8.32, and with a mean phonon of 52 meV the length √(ħ/2mω) is 3.7 Å. The polaron is bound by 529 meV, and its mass is 490. With the band's anisotropy, the coupling adds to the polaron's mass, to first order, as α = 15.74 would in a round band. By direction and band, the masses run from about 0.73 to 41 or more, so one mass stands for them only roughly. The polaron's binding and mass count as no value, since so strongly coupled a carrier may well trap itself and hop, which a large polaron's model doesn't describe. Many carriers would lie further from the edge than the band was followed, so the conductivity mass and the polaron's mass are rough.", "Each band within 0.12 eV of an edge is calculated out to 0.4 Å⁻¹ from it, and interpolated smoothly between the calculated directions. The conductivity mass is from the carriers' mean squared speed in those bands, by Boltzmann's weights. Their kT is set to two fifths of the phonons' energy, so that a parabolic band's current would be carried at that energy.", "For the coupling and the range of masses, a band is taken as a parabola in each direction, which understates α and the polaron's mass where it flattens further out. Where it doesn't reach the phonons' energy, the parabola is fitted where it comes nearest to that, and is rough. In the coupling, a split-off band counts by its Boltzmann factor at 300 K, or is left out if it's over 0.04 eV away and flat in some direction. A polaron's mass is the conductivity mass times the factor that Feynman's whole solution gives for the ellipsoid that best fits its band."]}, "run_times": {"this_property": ["r²SCAN DFPT Γ-point phonons, permittivity and Born charges with their ground state (24 atoms, 32 k-points, 192-point k-mesh for the field's response in a reduced basis): 9.1 min on 16 vCPUs (AMD EPYC).", "r²SCAN single point with band energies (24 atoms, 32 k-points, bands at 105 k-points): 13 s on 16 vCPUs (AMD EPYC).", "Together these used 2.5 vCPU-hours."]}}